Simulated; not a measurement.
{"formula": "Mg2Pd3In", "space_group": "P-3m1", "property": "electric field gradients and quadrupole couplings", "method": {"name": "r²SCAN", "program": "our DFT code", "known_error": "In our tests on 74 crystals, 83 quadrupole couplings of various elements lay typically 10% from the measured ones, and within 25% four times in five, though small ones can be far off."}, "notes": ["The gradients are for atoms at rest. Vzz is the tensor's principal value of largest size. A coupling is the size of eQVzz/h, for the isotope's tabulated quadrupole moment Q (Stone, IAEA, INDC(NDS)-0833, 2021). A site's number counts its element's sites in the structure's order.", "Spin–orbit coupling is left out, which can move the gradients at and beside In. In our tests it moved some heavy elements' by next to nothing, and Bi's in Bi₂Se₃ by over half."], "caution": "Some of these results are doubtful; see the notes after them.", "structure": {"cell": {"a": 4.522, "c": 5.526}, "sites": [["Mg", "2d", "1/3", "2/3", 0.1646], ["Pd", "1a", 0, 0, 0], ["Pd", "2d", "1/3", "2/3", 0.6719], ["In", "1b", 0, 0, 0.5]], "relaxed_in": "r²SCAN", "starting_structure": "a calculated one from the Alexandria database"}, "values": {"sites": {"Mg": {"Vzz_1e21_V_per_m2": 0.16, "asymmetry": 0.0, "isotope": "25Mg", "quadrupole_coupling_size_MHz": 0.76, "highest_NQR_line_MHz": 0.228}, "Pd1": {"Vzz_1e21_V_per_m2": -1.65, "asymmetry": 0.0, "isotope": "105Pd", "quadrupole_coupling_size_MHz": 26.4, "highest_NQR_line_MHz": 7.91}, "Pd2": {"Vzz_1e21_V_per_m2": 1.45, "asymmetry": 0.0, "isotope": "105Pd", "quadrupole_coupling_size_MHz": 23.1, "highest_NQR_line_MHz": 6.92}, "In": {"Vzz_1e21_V_per_m2": -2.42, "asymmetry": 0.0, "Vzz_axis": "along c (towards a neighbouring Pd)", "isotope": "115In", "quadrupole_coupling_size_MHz": 45.2, "highest_NQR_line_MHz": 7.54}}}, "ground_state": {"method": "r²SCAN", "program": "our DFT code", "energy_above_hull_meV_per_atom": 0, "magnetic_order": "none"}, "notes_on_the_results": {"notes": ["By Löwdin's projections, In's p orbital along the axis of Vzz holds 0.94 electrons, and the two across it 0.89 each on average. These counts move charge from anions to cations, so they compare only between sites with like neighbours, and to about 0.03 electron. In our tests an imbalance of under 0.2 electron followed the gradient poorly.", "The gradient at Pd1 and Pd2 is what is left of large parts that cancel. In our repeats of gradients over 0.3 × 10²¹ V/m² that passed our other checks, our DFT code's and VASP's sizes differed by over a quarter at 3 of 36 sites of Pd and 12 of 55 of Pt.", "At Mg, Pd1 and Pd2, a coarser mesh of k-points may change the gradient by up to a quarter, or by 0.04 × 10²¹ V/m² where it is small."]}, "run_times": {"this_property": ["Our DFT code, r²SCAN single point with electric field gradients (6 atoms, 3,888 k-points): 12 s on 16 vCPUs (AMD EPYC).", "Our DFT code, r²SCAN single point with electric field gradients (6 atoms, 2,304 k-points): 23 s on 4 vCPUs (AMD EPYC).", "Our DFT code, r²SCAN single point (6 atoms, 972 k-points): 19 s on 4 vCPUs (AMD EPYC).", "Together these used 6.0 vCPU-minutes."]}}